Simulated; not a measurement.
{"formula": "AgPu(PO4)2", "space_group": "P-1", "property": "effective masses", "method": {"name": "r²SCAN without spin–orbit coupling or phonons, as the bare bands' conductivity masses, averaged over each edge's carriers at 300 K", "program": "The DFT code and BoltzTraP2 26.3.1"}, "notes": ["A carrier's mass is the harmonic mean over directions.", "The distance to the next band is the least at one k-point, among the states within 0.1 eV of the edge.", "The moments are held in their order, which a real crystal may have lost at 300 K. Another order, even of nearly the same energy, can halve or double a heavy mass.", "Values are capped at 50 mₑ. A heavier mass is only rough, and the interpolation's noise can make it far too light.", "In reality an actinide's 5f bands are much changed by spin–orbit coupling and by correlation, which are left out, so the figures for any edge that is made of them are only a rough guide.", "The remaining notes are on the crystal's structure and ground state.", "A partly filled 5f shell has several states in r²SCAN, and a calculation can end in one that is up to 0.1 eV per atom above the lowest, with another gap and another ranking of the magnetic orders. An order of the 5f electrons can distort a crystal far more here than it really does: in our tests it strained a cubic one by 3.5%.", "r²SCAN puts the filled 5f levels of plutonium too high and the empty ones too low, so the real gap may be much wider than r²SCAN's, as it was by 1.5 to 2 eV in our tests of three dioxides.", "r²SCAN can choose the wrong magnetic order, or give one to a crystal that really has none."], "caution": "Some of these results are doubtful; see the notes after them.", "values": {"electron_mass_mₑ": 17, "electron_masses_by_direction_mₑ": {"at 3° from b": 6.5, "at 15° from the normal to the ab plane": "over 50", "at 14° from the normal to the bc plane": "over 50"}, "electron_density_of_states_mass_mₑ": 11, "effective_density_of_conduction_states_at_300_K_per_cm3": 9.7e+20, "distance_to_the_next_conduction_band_of_its_spin_eV": 0.35, "hole_mass_mₑ": 9.9, "hole_masses_by_direction_mₑ": {"at 19° from [111]": 6.5, "at 18° from the normal to the ac plane": 7.8, "at 13° from [10−1]": 43}, "hole_density_of_states_mass_mₑ": 8.6, "effective_density_of_valence_states_at_300_K_per_cm3": 6.4e+20, "distance_to_the_next_valence_band_of_its_spin_eV": 0.1}, "structure": {"cell": {"a": 4.736, "b": 5.512, "c": 7.562, "alpha": 78.89, "beta": 87.09, "gamma": 65.6}, "sites": [["Ag", "1a", 0, 0, 0], ["Pu", "1b", 0, 0, 0.5], ["P", "2i", 0.361, 0.3115, 0.7369], ["O", "2i", 0.2287, 0.2533, 0.9179], ["O", "2i", 0.264, 0.2116, 0.5837], ["O", "2i", 0.2746, 0.8418, 0.2541], ["O", "2i", 0.279, 0.6175, 0.6817]], "relaxed_in": "r²SCAN", "starting_structure": "a calculated one from the Alexandria database"}, "ground_state": {"method": "r²SCAN", "program": "dft", "energy_above_hull_meV_per_atom": 45, "magnetic_order": "antiferromagnetic", "kind_of_order_is_decided_in_this_method": false}, "notes_on_the_results": {"notes": ["Electrons: 6.51 mₑ at 3° from b, 70 at 15° from the normal to the ab plane and 140 at 14° from the normal to the bc plane, with a harmonic mean of 17.1. Their density-of-states mass, with all bands and valleys, is 11.4 mₑ. At the edge's own wavevector, the next band of its spin lies 0.39 eV higher. Among the states within 0.1 eV of the edge, that vertical distance falls to about 0.35 eV.", "The gap of these bands, 0.88 eV, is well under HSE06's, 2.30, so their edges may be other states than the real ones, or have other shapes.", "The magnetic cell is twice as large as the crystal's primitive cell. That folds the bands, so the next band can be the same one, brought from another wavevector.", "The remaining notes are on the crystal's structure and ground state.", "The crystal's relaxation began in space group C2/m with 12 atoms in the primitive cell, and didn't keep that symmetry.", "The ground state's moments on plutonium are the spins alone, without the orbital moments that spin–orbit coupling brings. The real moments on plutonium, and their order, may be quite different, or they may vanish.", "Against the structure on which the magnetic orders were first compared, the lowest one's relaxation strains the crystal by up to 11.4% and shifts atoms by up to 0.41 Å.", "A further run with spin–orbit coupling ended with markedly other moments than the ground state's, which may or may not be the coupling's doing."], "on_the_method": {"known_error": "We have no test on magnets or on bands as narrow as its electrons' and holes', whose masses depend strongly on the functional, and whose real carriers often hop as small polarons."}}, "run_times": {"this_property": ["r²SCAN single point with band energies, 4 runs (24 atoms, 120 k-points, spin-polarised): from 2.3 min (bands at 302 k-points) to 5.3 min (bands at 320 k-points) on 16 vCPUs, summing to 15 min.", "BoltzTraP2, band interpolation and Boltzmann transport (24 atoms, 14 bands, 344 irreducible k-points): 5 s on 4 vCPUs (Intel Xeon).", "Together these used 4.0 vCPU-hours."]}}